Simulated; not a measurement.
{"molecule": "SeO2F", "what": "The cross section and rate for the ionisation of fluorodioxoselenium by electrons, with its polarisability, in the gas", "formula": "FO2Se", "about": "Each species is calculated as one molecule in vacuum, in its lowest form found. Molecules are chosen to fill series, and some have never been made.", "series": ["The ions of MO2F, in the gas", "The ions of SeO2X, in the gas", "The ions of SeOₙF, in the gas", "The ions of SeO2Fₙ, in the gas"], "method": {"structure": "The lowest form found of the neutral, a doublet, from starts that the learned potential OrbMol-v2 proposed. It was relaxed in ωB97X-D3(BJ), in PySCF.", "cross_section": "The binary-encounter-Bethe (BEB) model of Kim and Rudd (Phys. Rev. A 50, 3954), a formula with no fitted constant, on the binding and kinetic energies of Hartree–Fock orbitals from PySCF 2.15.1. Those are in def2-TZVP. The level with the largest share (93%) of the orbital that ωB97X-D3(BJ)'s ion lacks is moved to ωB97M-V's vertical ionisation energy, as is any that lies above that, and the others keep Hartree–Fock's energies, which are often too deep. The rates depend strongly on those levels, so they're rougher than the peak. It's the total over all the ions that a collision gives, but leaves out excitation followed by autoionisation. Orbitals of like energies are listed together. Atoms beyond Ne have that basis uncontracted, and SBKJC core potentials, after Huo and Kim (Chem. Phys. Lett. 319, 576). Ionisation from those cores is left out.", "on_G₀W₀'s_levels": "The same sum, on ωB97X-D3(BJ)'s orbitals in that basis, with their binding energies from PySCF's G₀W₀ (density-fitted, by analytic continuation), and with no level moved. Each estimates a band of the photoelectron spectrum, without spin–orbit coupling, though beyond about 20 eV a real band often breaks up into satellites. Levels that DFT puts deeper than 40 eV only keep DFT's energies, and are marked so. A level's make-up is Löwdin's, in the free atoms' orbitals. Each spin has levels of its own, which only roughly stand for the ion's multiplets.", "dipole_and_polarisability": "ωB97M-V without its VV10 term, in PySCF, with all electrons in x2c-TZVPPall and diffuse functions. The polarisability is the electronic part alone, from the dipole in small static fields."}, "checks_against_measurements": ["On 13 measured peak cross sections of main-group molecules (etchants, CO2 and halides of Si, Ga, Ge and Sn), BEB on Hartree–Fock's levels is off by a mean of 1.54 Å² (20.6%), and it misses the limits that were set beforehand (20% in values, 50% in their differences, and 85% of those with the right sign). Its mean signed error is -9.8%, and its largest is 3.71 Å². Its differences between related molecules are 38% off, and 10 of the 11 that are clearly not zero have the right sign. On those 13, BEB on G₀W₀'s levels is off by 22.7%, and misses the limits too. On 7 more (alcohols, oxides of nitrogen and C2H2), which are too few to judge, the two are off by 12.5% and 20.6%, or 16.1% and 19.5% with a rough value for SiMe4.", "The rates, and the cross sections away from the peak, aren't checked.", "On 240 measured photoelectron bands up to 20 eV, of 50 small closed-shell molecules with no metal (matched in order), G₀W₀ is off by a mean of 0.24 eV (1.6%) and at most 1.0 eV, which passes the limit of 3% that was set beforehand. On 58 measured first bands of closed shells, many with heavy atoms, G₀W₀ is off by a mean of 0.15 eV (1.3%) and at most 0.5 eV, which passes the limit of 3% that was set beforehand. Radicals' aren't checked.", "On 16 measured polarisabilities (of hydrides, halides, three metallocenes and OsO4), ωB97M-V is off by a mean of 0.31 Å³ (3.6%), which passes the limit of 6% that was set beforehand, as do its trends. It had no case like this one, so this counts as unchecked."], "doubts": ["Some of these results are doubtful; see the notes after them."], "vertical_ionisation_energy_eV": {"ωB97M-V": 11.95, "PBE0-D3(BJ)": 11.92, "r²SCAN-D4": 11.89, "B2GP-PLYP-D3(BJ)": 12.35, "CCSD(T)": 12.09}, "Hartree–Fock_orbitals_[binding_eV,kinetic_eV,electrons]": [[12.7, 51.2, 1], [13.0, 55.5, 1, "moved to the ionisation energy"], [14.2, 61.1, 2], [15.1, 55.4, 1], [15.5, 55.2, 1], [16.2, 60.3, 1], [17.2, 65.7, 2], [18.1, 70.3, 1], [19.3, 77.2, 2], [19.7, 68.0, 2], [20.1, 62.2, 2], [21.1, 64.7, 1], [24.7, 56.7, 1], [25.8, 53.0, 1], [36.0, 72.1, 1], [37.1, 69.7, 1], [38.3, 60.9, 1], [40.9, 73.3, 1], [44.5, 97.7, 2], [561.8, 794.6, 4], [716.7, 1013.5, 2]], "BEB_cross_section_Å²": {"12 eV": 0.00132, "15 eV": 0.19, "20 eV": 0.977, "30 eV": 2.88, "50 eV": 4.95, "70 eV": 5.77, "100 eV": 6.09, "200 eV": 5.4, "500 eV": 3.46, "1000 eV": 2.17}, "its_peak": {"eV": 103, "Å²": 6.09}, "BEB_rate_coefficient_for_Maxwellian_electrons_m³_per_s": {"kT = 2 eV": {"value": 3e-17, "with_the_methods'_highest_and_lowest_ionisation_energies": [2.8e-17, 3.1e-17]}, "kT = 3 eV": {"value": 3.9e-16, "with_the_methods'_highest_and_lowest_ionisation_energies": [3.7e-16, 3.9e-16]}, "kT = 5 eV": {"value": 3.8e-15, "with_the_methods'_highest_and_lowest_ionisation_energies": [3.7e-15, 3.8e-15]}, "kT = 10 eV": {"value": 2.8e-14, "with_the_methods'_highest_and_lowest_ionisation_energies": [2.7e-14, 2.8e-14]}}, "on_G₀W₀'s_levels": {"G₀W₀_levels_[binding_eV,kinetic_eV,electrons,make-up]": [[12.3, 60.4, 2, "76% O 2p"], [12.8, 65.5, 1, "95% O 2p"], [13.0, 66.9, 1, "95% O 2p"], [13.6, 64.9, 2, "86% O 2p"], [14.0, 65.1, 1, "75% O 2p"], [14.8, 62.8, 1, "41% F 2p, 39% O 2p"], [15.2, 70.5, 1, "53% O 2p, 33% F 2p"], [15.4, 68.6, 1, "47% F 2p, 41% O 2p"], [16.0, 77.0, 1, "59% F 2p, 36% O 2p"], [17.1, 60.4, 1, "54% F 2p, 23% Se 4p"], [17.1, 70.2, 1, "61% F 2p, 22% O 2p"], [17.3, 64.5, 1, "44% O 2p, 32% F 2p"], [17.5, 57.6, 1, "45% F 2p, 26% Se 4p"], [17.8, 60.3, 1, "40% F 2p, 25% O 2p"], [18.3, 62.2, 1, "45% F 2p, 24% O 2p"], [21.9, 59.9, 1, "28% Se 4s, 27% O 2s"], [22.6, 56.9, 1, "31% Se 4s, 26% O 2s"], [30.7, 73.5, 1, "75% O 2s, 21% Se 4p"], [31.6, 75.3, 1, "76% O 2s, 20% Se 4p"], [32.8, 61.3, 1, "55% O 2s, 23% Se 4s"], [33.5, 64.1, 1, "56% O 2s, 21% Se 4s"], [38.3, 94.0, 2, "80% F 2s"], [524.8, 793.9, 4, "100% O 1s", "DFT's"], [675.1, 1012.9, 2, "100% F 1s", "DFT's"]], "BEB_cross_section_Å²": {"15 eV": 0.326, "20 eV": 1.55, "30 eV": 3.8, "50 eV": 6.12, "70 eV": 6.98, "100 eV": 7.25, "200 eV": 6.32, "500 eV": 4.0, "1000 eV": 2.5}, "its_peak": {"eV": 98, "Å²": 7.25}, "BEB_rate_coefficient_for_Maxwellian_electrons_m³_per_s": {"kT = 2 eV": 4.7e-17, "kT = 3 eV": 6e-16, "kT = 5 eV": 5.4e-15, "kT = 10 eV": 3.7e-14}, "agreement": "Its first level, at 12.26 eV, is 3% above ωB97M-V's vertical ionisation energy. Its peak is 19% above that on Hartree–Fock's levels, and its rate at kT = 3 eV is 53% above theirs."}, "in_ωB97M-V": {"dipole_moment_D": 1.93, "mean_polarisability_Å³": 5.77}, "atoms_in_ωB97X-D3(BJ)_Å": "Se 0.000 0.000 0.000; O 1.149 -0.943 -0.609; O 0.298 1.562 0.224; F -0.246 -0.616 1.599", "notes_on_the_results": {"doubts": ["In ωB97M-V, SeO2F⁺ at the neutral's structure is a mixture of spins (⟨S²⟩ is 0.74, against 0.00 for a pure singlet), and no energy is corrected for that."]}, "run_times": ["ωB97X-D3(BJ) relaxations of a neutral species, with its vibrations, and its single points in four functionals and with spin–orbit coupling, and its ions at that structure, its Hartree–Fock orbitals and its dipole in small fields, in PySCF (4 atoms): 224 s on 4 vCPUs (AMD EPYC).", "ωB97X-D3(BJ) single points of a neutral and its cation, with the neutral's Hartree–Fock orbitals and G0W0 levels, in PySCF (4 atoms): 50 s on 4 vCPUs (AMD EPYC)."]}